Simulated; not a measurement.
{"formula": "C11H11N3O", "space_group": "P-1", "property": "electric field gradients and quadrupole couplings", "method": {"name": "r²SCAN+rVV10", "program": "dft", "known_error": "In our tests on 74 crystals, 83 quadrupole couplings of various elements lay typically 10% from the measured ones, and within 25% four times in five, though small ones can be far off."}, "notes": ["The gradients are for atoms at rest. Vzz is the tensor's principal value of largest size. A coupling is the size of eQVzz/h, for the isotope's tabulated quadrupole moment Q (Stone, IAEA, INDC(NDS)-0833, 2021). A site's number counts its element's sites in the structure's order.", "Our tests had no ²H, and no ¹⁴N in a molecule. Where water or a CH₃, NH₃ or NH₄ group turns, a measured coupling is an average, and can be far smaller.", "The remaining notes are on the crystal's structure and ground state.", "In a crystal of molecules, the gap in r²SCAN+rVV10 was typically 35 to 45% narrower than by G₀W₀ in our tests."], "caution": "Some of these results are doubtful; see the notes after them.", "values": {"sites": {"C1": {"Vzz_1e21_V_per_m2": 3.21, "asymmetry": 0.34}, "C2": {"Vzz_1e21_V_per_m2": 2.57, "asymmetry": 0.54}, "C3": {"Vzz_1e21_V_per_m2": 3.22, "asymmetry": 0.07}, "C4": {"Vzz_1e21_V_per_m2": 2.41, "asymmetry": 0.49}, "C5": {"Vzz_1e21_V_per_m2": 3.07, "asymmetry": 0.05}, "C6": {"Vzz_1e21_V_per_m2": 2.98, "asymmetry": 0.12}, "C7": {"Vzz_1e21_V_per_m2": 3.07, "asymmetry": 0.06}, "C8": {"Vzz_1e21_V_per_m2": 3.66, "asymmetry": 0.32}, "C9": {"Vzz_1e21_V_per_m2": -2.61, "asymmetry": 0.15}, "C10": {"Vzz_1e21_V_per_m2": -1.8, "asymmetry": 0.9}, "C11": {"Vzz_1e21_V_per_m2": 1.52, "asymmetry": 0.25}, "H1": {"Vzz_1e21_V_per_m2": 2.66, "asymmetry": 0.08, "isotope": "2H", "quadrupole_coupling_size_MHz": 0.184, "highest_NQR_line_MHz": 0.141}, "H2": {"Vzz_1e21_V_per_m2": 2.89, "asymmetry": 0.08, "isotope": "2H", "quadrupole_coupling_size_MHz": 0.199, "highest_NQR_line_MHz": 0.154}, "H3": {"Vzz_1e21_V_per_m2": 3.11, "asymmetry": 0.17, "isotope": "2H", "quadrupole_coupling_size_MHz": 0.215, "highest_NQR_line_MHz": 0.17}, "H4": {"Vzz_1e21_V_per_m2": 2.64, "asymmetry": 0.08, "isotope": "2H", "quadrupole_coupling_size_MHz": 0.183, "highest_NQR_line_MHz": 0.141}, "H5": {"Vzz_1e21_V_per_m2": 2.84, "asymmetry": 0.05, "isotope": "2H", "quadrupole_coupling_size_MHz": 0.196, "highest_NQR_line_MHz": 0.15}, "H6": {"Vzz_1e21_V_per_m2": 2.84, "asymmetry": 0.07, "isotope": "2H", "quadrupole_coupling_size_MHz": 0.197, "highest_NQR_line_MHz": 0.151}, "H7": {"Vzz_1e21_V_per_m2": 2.95, "asymmetry": 0.07, "isotope": "2H", "quadrupole_coupling_size_MHz": 0.204, "highest_NQR_line_MHz": 0.156}, "H8": {"Vzz_1e21_V_per_m2": 2.89, "asymmetry": 0.19, "isotope": "2H", "quadrupole_coupling_size_MHz": 0.2, "highest_NQR_line_MHz": 0.159}, "H9": {"Vzz_1e21_V_per_m2": 2.92, "asymmetry": 0.07, "isotope": "2H", "quadrupole_coupling_size_MHz": 0.202, "highest_NQR_line_MHz": 0.155}, "H10": {"Vzz_1e21_V_per_m2": 2.8, "asymmetry": 0.06, "isotope": "2H", "quadrupole_coupling_size_MHz": 0.193, "highest_NQR_line_MHz": 0.148}, "H11": {"Vzz_1e21_V_per_m2": 3.04, "asymmetry": 0.05, "isotope": "2H", "quadrupole_coupling_size_MHz": 0.21, "highest_NQR_line_MHz": 0.16}, "O": {"Vzz_1e21_V_per_m2": -14.0, "asymmetry": 0.42, "isotope": "17O", "quadrupole_coupling_size_MHz": 8.66, "highest_NQR_line_MHz": 2.52}, "N1": {"Vzz_1e21_V_per_m2": -6.58, "asymmetry": 0.53, "Vzz_axis": "at 86° to its shortest bond (to C)", "isotope": "14N", "quadrupole_coupling_size_MHz": 3.25, "highest_NQR_line_MHz": 2.87}, "N2": {"Vzz_1e21_V_per_m2": -8.08, "asymmetry": 0.94, "Vzz_axis": "at 35° to its shortest bond (to C)", "isotope": "14N", "quadrupole_coupling_size_MHz": 4.0, "highest_NQR_line_MHz": 3.93}, "N3": {"Vzz_1e21_V_per_m2": -5.92, "asymmetry": 0.36, "Vzz_axis": "at 88° to the line to its nearest atom, an H", "isotope": "14N", "quadrupole_coupling_size_MHz": 2.93, "highest_NQR_line_MHz": 2.46}}}, "structure": {"cell": {"a": 7.737, "b": 7.949, "c": 8.711, "alpha": 78.22, "beta": 74.02, "gamma": 68.42}, "sites": [["C", "2i", 0.0334, 0.25, 0.4222], ["C", "2i", 0.0481, 0.4106, 0.2984], ["C", "2i", 0.0851, 0.7097, 0.0761], ["C", "2i", 0.0903, 0.3189, 0.8722], ["C", "2i", 0.1083, 0.4677, 0.7597], ["C", "2i", 0.2239, 0.4384, 0.2425], ["C", "2i", 0.242, 0.5881, 0.1331], ["C", "2i", 0.2633, 0.1924, 0.9301], ["C", "2i", 0.2982, 0.7606, 0.4647], ["C", "2i", 0.3061, 0.8916, 0.6612], ["C", "2i", 0.4169, 0.8184, 0.5182], ["H", "2i", 0.0201, 0.2805, 0.5426], ["H", "2i", 0.1012, 0.8259, -0.0084], ["H", "2i", 0.1079, 0.0794, 0.1297], ["H", "2i", 0.1621, 0.1323, 0.3966], ["H", "2i", 0.2462, 0.4868, 0.7208], ["H", "2i", 0.3474, 0.3428, 0.2854], ["H", "2i", 0.3206, 0.6972, 0.3596], ["H", "2i", 0.3576, 0.9783, 0.094], ["H", "2i", 0.3445, 0.9524, 0.7414], ["H", "2i", 0.3782, 0.6111, 0.093], ["H", "2i", 0.439, 0.1896, 0.5412], ["O", "2i", 0.4238, 0.1984, 0.8566], ["N", "2i", 0.1295, 0.8012, 0.5719], ["N", "2i", 0.1312, 0.881, 0.6936], ["N", "2i", 0.2388, 0.0704, 0.0577]], "relaxed_in": "r²SCAN+rVV10", "starting_structure": "a measured one from the Crystallography Open Database"}, "ground_state": {"method": "r²SCAN+rVV10", "program": "dft", "energy_above_hull_meV_per_atom": 191, "magnetic_order": "none"}, "notes_on_the_results": {"notes": ["By Löwdin's projections, N1's p orbital along the axis of Vzz holds 1.47 electrons, and the two across it 1.13 each on average; N2's p orbital along the axis of Vzz holds 1.52 electrons, and the two across it 1.14 each on average; N3's p orbital along the axis of Vzz holds 1.63 electrons, and the two across it 1.30 each on average. These counts move charge from anions to cations, so they compare only between sites with like neighbours, and to about 0.03 electron. In our tests such counts followed large changes of a gradient, but not always those of about 10%.", "Where the asymmetry is near 1, Vzz's sign and axis say little."]}, "run_times": {"this_property": ["r²SCAN+rVV10 single point with electric field gradients (52 atoms, 100 k-points): 13 s on 16 vCPUs (AMD EPYC).", "r²SCAN+rVV10 single point (52 atoms, 100 k-points): 52 s on 16 vCPUs (Intel Xeon).", "Together these used 17 vCPU-minutes."]}}